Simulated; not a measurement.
{"formula": "Sr2PdP", "space_group": "P2_1/m", "property": "electric field gradients and quadrupole couplings", "method": {"name": "r²SCAN+rVV10", "program": "dft", "known_error": "In our tests on 74 crystals, none a known magnet or with a U, 83 quadrupole couplings lay typically 10% from the measured ones, but small ones can be far off, and in four salts with nearly degenerate d orbitals Fe's Mössbauer splittings were mostly 1.6 to 3 times too large."}, "notes": ["The gradients are for atoms at rest. Vzz is the tensor's principal value of largest size. A coupling is the size of eQVzz/h, for the isotope's tabulated quadrupole moment Q (Stone, IAEA, INDC(NDS)-0833, 2021). A site's number counts its element's sites in the structure's order.", "The gradients are those of the magnetic state, whose order, uneven filling of the orbitals or slight distortion can give a site a gradient or an asymmetry that the structure's symmetry forbids. Where it makes a site's atoms differ, the largest is given. An NQR line leaves out the hyperfine field of that order, which would split it."], "caution": "Some of these results are doubtful; see the notes after them.", "values": {"sites": {"Sr1": {"Vzz_1e21_V_per_m2": -2.36, "asymmetry": 0.16, "Vzz_axis": "towards a neighbouring P", "isotope": "87Sr", "quadrupole_coupling_size_MHz": 17.4, "highest_NQR_line_MHz": 2.9}, "Sr2": {"Vzz_1e21_V_per_m2": -2.04, "asymmetry": 0.28, "Vzz_axis": "at 37° to its shortest bond (to Pd)", "isotope": "87Sr", "quadrupole_coupling_size_MHz": 15.0, "highest_NQR_line_MHz": 2.49}, "Pd": {"Vzz_1e21_V_per_m2": null}, "P": {"Vzz_1e21_V_per_m2": -2.58, "asymmetry": 0.08}}}, "structure": {"cell": {"a": 5.929, "b": 4.441, "c": 8.467, "beta": 108.26}, "sites": [["Sr", "2e", 0.2075, 0.25, 0.4203], ["Sr", "2e", 0.7105, 0.25, 0.9368], ["Pd", "2e", 0.185, 0.25, 0.7701], ["P", "2e", 0.6591, 0.25, 0.2891]], "relaxed_in": "r²SCAN+rVV10", "starting_structure": "a calculated one from the Alexandria database"}, "ground_state": {"method": "r²SCAN+rVV10", "program": "dft", "energy_above_hull_meV_per_atom": 127, "magnetic_order": "ferromagnetic", "kind_of_order_is_decided_in_this_method": false}, "notes_on_the_results": {"notes": ["In 10²¹ V/m², Vzz comes out as +17.3 (asymmetry 0.91) at Pd. That isn't given as a value, since it's what is left of large parts that cancel, on which our codes have disagreed.", "At P, a coarser mesh of k-points may change the gradient by up to a quarter, or by 0.04 × 10²¹ V/m² where it is small.", "Where the asymmetry is near 1, Vzz's sign and axis say little.", "The remaining notes are on the crystal's structure and ground state.", "The magnetic order is undecided, since no order with opposed spins was tried. DFT often gives a metal weak moments that the real one lacks, so this one's may not be real."]}, "run_times": {"this_property": ["r²SCAN+rVV10 single point with electric field gradients, 2 runs (8 atoms, spin-polarised): 47 s (880 k-points) and 1.9 min (1,820 k-points) on 16 vCPUs (AMD EPYC)."]}}